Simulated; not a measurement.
{"formula": "Ba2Bi2O2Te3", "space_group": "C2/m", "property": "spin–orbit splittings at the band edges", "method": {"name": "r²SCAN with spin–orbit coupling", "program": "dft", "known_error": "In our tests on 11 semiconductors with no atom heavier than tellurium, r²SCAN's split-off energies were typically 5% under the measured ones (in Carrier and Wei, arXiv:cond-mat/0403409), while its gaps are usually too narrow, and its spin splittings have had only one test against measurement (Sakano et al., arXiv:1205.3005)."}, "notes": ["The bands, and so the gap, were made self-consistent with spin–orbit coupling, with no atom moved.", "The crystal has an inversion, which with time reversal keeps every level twofold, so no band's spins are split.", "Coordinates of k are in the reciprocal axes of the conventional cell.", "The remaining notes are on the crystal's structure and ground state.", "Without spin–orbit coupling, the gap in r²SCAN+rVV10 of a compound of Pb, Bi or Po can be far wider than the real one, as it is in PbTe and Bi₂Te₃.", "With spin–orbit coupling a gap in r²SCAN+rVV10 is usually too narrow, so it needn't be nearer the real one than the gap without."], "values": {"r²SCAN_gap_without_the_coupling_eV": 1.52, "r²SCAN_gap_with_the_coupling_eV": 0.84, "valence_top_at": "zone-boundary point k = (1, 0, 0)", "conduction_bottom_at": "zone-boundary point k = (1, 0, 0)", "valence_spin_splitting_meV": 0, "valence_spin_splitting_coefficient_α_eV_Å": 0, "conduction_spin_splitting_meV": 0, "conduction_spin_splitting_coefficient_α_eV_Å": 0}, "structure": {"cell": {"a": 14.518, "b": 4.378, "c": 9.961, "beta": 121.57}, "sites": [["Ba", "4i", 0.1124, 0, 0.4072], ["Bi", "4i", 0.3136, 0, 0.8603], ["O", "4i", 0.3126, 0, 0.648], ["Te", "2a", 0, 0, 0], ["Te", "4i", 0.3637, 0, 0.2655]], "relaxed_in": "r²SCAN+rVV10", "starting_structure": "a calculated one, made by putting other elements into a structure from the Materials Project or the Crystallography Open Database and relaxing it with the learned potential PET-OMat"}, "ground_state": {"method": "r²SCAN+rVV10", "program": "dft", "energy_above_hull_meV_per_atom": 0, "magnetic_order": "none"}, "notes_on_the_results": {"notes": ["Without the coupling, neither edge is a threefold level that lies clear of the other bands, so no split-off energy is given."]}, "run_times": {"this_property": ["r²SCAN single point, 2 runs (9 atoms): 8 s (48 k-points) and 14 s (144 k-points) on 4 vCPUs (AMD EPYC).", "r²SCAN single point with band energies (9 atoms, 48 k-points, bands at 86 k-points): 9 s on 16 vCPUs (AMD EPYC).", "r²SCAN single point with band energies, 2 runs (9 atoms, 48 k-points): 12 s (bands at 15 k-points) and 17 s (bands at 36 k-points) on 4 vCPUs (AMD EPYC).", "r²SCAN+SOC single point with band energies (9 atoms, 48 k-points, with a search for the band edges over many further k-points): 15 s on 16 vCPUs (AMD EPYC).", "Together these used 9.8 vCPU-minutes."]}}